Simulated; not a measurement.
{"molecule": "ZrF2Cl2", "what": "The cross section and rate for the ionisation of dichlorodifluorozirconium by electrons, with its polarisability, in the gas", "formula": "Cl2F2Zr", "about": "Each species is calculated as one molecule in vacuum, in its lowest form found. Molecules are chosen to fill series, and some have never been made.", "series": ["The ions of MF2Cl2, in the gas", "The ions of ZrCl2X2, in the gas", "The ions of ZrF2X2, in the gas", "The ions of ZrFₙCl2, in the gas", "The ions of ZrF₄₋ₙClₙ, in the gas", "The ions of ZrF2Clₙ, in the gas"], "method": {"structure": "The lowest form found of the neutral, a singlet, from starts that the learned potential OrbMol-v2 proposed. It was relaxed in ωB97X-D3(BJ), in PySCF.", "cross_section": "The binary-encounter-Bethe (BEB) model of Kim and Rudd (Phys. Rev. A 50, 3954), a formula with no fitted constant, on the binding and kinetic energies of Hartree–Fock orbitals from PySCF 2.15.1. Those are in def2-TZVP. The level with the largest share (95%) of the orbital that ωB97X-D3(BJ)'s ion lacks is moved to ωB97M-V's vertical ionisation energy, as is any that lies above that, and the others keep Hartree–Fock's energies, which are often too deep. The rates depend strongly on those levels, so they're rougher than the peak. It's the total over all the ions that a collision gives, but leaves out excitation followed by autoionisation. Orbitals of like energies are listed together. Atoms beyond Ne have that basis uncontracted, and SBKJC core potentials, after Huo and Kim (Chem. Phys. Lett. 319, 576). Ionisation from those cores is left out.", "on_G₀W₀'s_levels": "The same sum, on ωB97X-D3(BJ)'s orbitals in that basis, with their binding energies from PySCF's G₀W₀ (density-fitted, by analytic continuation), and with no level moved. Each estimates a band of the photoelectron spectrum, without spin–orbit coupling, though beyond about 20 eV a real band often breaks up into satellites. Levels that DFT puts deeper than 40 eV only keep DFT's energies, and are marked so. A level's make-up is Löwdin's, in the free atoms' orbitals.", "dipole_and_polarisability": "ωB97M-V without its VV10 term, in PySCF, with all electrons in x2c-TZVPPall and diffuse functions. The polarisability is the electronic part alone, from the dipole in small static fields."}, "checks_against_measurements": ["On 1 measured peak cross section of a transition metal's compound, BEB on Hartree–Fock's levels is off by 0.30 Å² (2.0%), but that is too few to judge. BEB on G₀W₀'s levels is off by 9.7%.", "The rates, and the cross sections away from the peak, aren't checked.", "On 23 measured first photoelectron bands of transition metals' compounds (mostly closed shells), G₀W₀ is off by a mean of 0.25 eV (2.6%) and at most 0.7 eV, which passes the limit of 5% that was set beforehand. Their deeper levels aren't checked.", "On 16 measured polarisabilities (of hydrides, halides, three metallocenes and OsO4), ωB97M-V is off by a mean of 0.31 Å³ (3.6%), which passes the limit of 6% that was set beforehand, as do its trends. It had no case like this one, so this counts as unchecked."], "vertical_ionisation_energy_eV": {"ωB97M-V": 12.24, "PBE0-D3(BJ)": 11.88, "r²SCAN-D4": 11.69, "B2GP-PLYP-D3(BJ)": 12.13, "CCSD(T)": 12.3}, "Hartree–Fock_orbitals_[binding_eV,kinetic_eV,electrons]": [[13.1, 23.4, 2, "moved to the ionisation energy"], [13.5, 23.6, 4], [13.9, 22.7, 2], [14.5, 28.0, 2], [14.8, 25.0, 2], [17.7, 83.8, 2], [18.2, 79.3, 6], [18.9, 80.3, 4], [29.7, 16.1, 4], [41.0, 89.4, 4], [44.5, 40.4, 2], [46.1, 59.0, 4], [71.9, 27.8, 2], [715.7, 1013.4, 4]], "BEB_cross_section_Å²": {"15 eV": 0.612, "20 eV": 2.81, "30 eV": 6.34, "50 eV": 9.54, "70 eV": 10.5, "100 eV": 10.6, "200 eV": 8.92, "500 eV": 5.49, "1000 eV": 3.4}, "its_peak": {"eV": 87, "Å²": 10.7}, "BEB_rate_coefficient_for_Maxwellian_electrons_m³_per_s": {"kT = 2 eV": {"value": 8.6e-17, "with_the_methods'_highest_and_lowest_ionisation_energies": [8.5e-17, 1e-16]}, "kT = 3 eV": {"value": 1.1e-15, "with_the_methods'_highest_and_lowest_ionisation_energies": [1.1e-15, 1.2e-15]}, "kT = 5 eV": {"value": 9.5e-15, "with_the_methods'_highest_and_lowest_ionisation_energies": [9.5e-15, 1e-14]}, "kT = 10 eV": {"value": 6.1e-14, "with_the_methods'_highest_and_lowest_ionisation_energies": [6.1e-14, 6.2e-14]}}, "on_G₀W₀'s_levels": {"G₀W₀_levels_[binding_eV,kinetic_eV,electrons,make-up]": [[12.4, 24.1, 2, "98% Cl 3p"], [12.7, 25.5, 4, "91% Cl 3p"], [13.0, 24.4, 2, "87% Cl 3p"], [13.5, 30.7, 2, "81% Cl 3p"], [13.8, 25.3, 2, "84% Cl 3p"], [15.4, 85.6, 2, "99% F 2p"], [15.9, 78.2, 6, "88% F 2p"], [16.4, 79.7, 4, "84% F 2p"], [25.0, 16.2, 4, "90% Cl 3s"], [35.8, 102.7, 4, "78% F 2s"], [39.5, 40.3, 2, "97% Zr 4p"], [40.7, 46.9, 4, "82% Zr 4p", "DFT's"], [63.2, 27.8, 2, "98% Zr 4s", "DFT's"], [674.2, 1012.9, 4, "100% F 1s", "DFT's"]], "BEB_cross_section_Å²": {"15 eV": 0.988, "20 eV": 3.77, "30 eV": 7.77, "50 eV": 11.3, "70 eV": 12.3, "100 eV": 12.3, "200 eV": 10.2, "500 eV": 6.22, "1000 eV": 3.83}, "its_peak": {"eV": 84, "Å²": 12.4}, "BEB_rate_coefficient_for_Maxwellian_electrons_m³_per_s": {"kT = 2 eV": 1.3e-16, "kT = 3 eV": 1.5e-15, "kT = 5 eV": 1.2e-14, "kT = 10 eV": 7.5e-14}, "agreement": "Its first level, at 12.36 eV, is 1% above ωB97M-V's vertical ionisation energy without its spin–orbit shift. Its peak is 16% above that on Hartree–Fock's levels, and its rate at kT = 3 eV is 39% above theirs."}, "in_ωB97M-V": {"dipole_moment_D": 0.04, "mean_polarisability_Å³": 9.7}, "atoms_in_ωB97X-D3(BJ)_Å": "Zr 0.000 0.000 0.000; F -0.222 1.352 -1.296; F 0.974 0.714 1.449; Cl 1.183 -1.780 -0.926; Cl -2.089 -0.714 0.741", "run_times": ["ωB97X-D3(BJ) relaxations of a neutral species, with its vibrations, and its single points in four functionals and with spin–orbit coupling, and its ions at that structure, its Hartree–Fock orbitals and its dipole in small fields, in PySCF (5 atoms): 488 s on 4 vCPUs (AMD EPYC).", "ωB97X-D3(BJ) single points of a neutral and its cation, with the neutral's Hartree–Fock orbitals and G0W0 levels, in PySCF (5 atoms): 72 s on 4 vCPUs (Intel Xeon)."]}